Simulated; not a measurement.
{"molecule": "SiH3(NEtMe)", "what": "How (ethylmethylamino)silane ionises, takes up an electron and breaks into ions, in the gas", "formula": "C3H11NSi", "ligands": {"NEtMe": "ethylmethylamido"}, "about": "Each species is calculated as one molecule in vacuum, in its lowest form found. Molecules are chosen to fill series, and some have never been made.", "series": ["The ions of Si(NEtMe)X3, in the gas", "The ions of SiH3X, in the gas", "Ions by the loss of X from Si(NEtMe)X3, in the gas", "Ions by the loss of H from SiH3X, in the gas", "Ions by the loss of NEtMe from Si(NEtMe)X3, in the gas", "Ions by the loss of X from SiH3X, in the gas"], "method": {"program": "PySCF 2.15.1, with density fitting. Our own code converges most of its orbitals, by direct minimisation, moves the atoms, and does some of its sums in a faster order.", "structures": "Relaxed in ωB97X-D3(BJ) and def2-TZVP (def2-SVP on C and H past 12 atoms), with core potentials beyond Kr, and with diffuse s and p functions for an anion. Differences of its forces gave the harmonic vibrations. Hirshfeld's charges and spins rest on spherical, spin-restricted Hartree–Fock atoms in their ground configurations, with fractional fillings.", "search": "A neutral's shapes, conformers and spins were searched with the learned potential OrbMol-v2, and then with DFT. Each ion was relaxed in its likely spins, first in def2-SVP, from the neutral's structure, from forms that the potential proposed and, with up to 8 atoms, from stretched and bent ones. It's the lowest form that any start reached, even if its bonds changed. Other isomers weren't searched for, and may lie lower.", "energies": "Differences of single points on those structures, with all electrons and scalar relativity (X2C), in x2c-TZVPPall with diffuse s, p and d functions (on H, x2c-TZVPall with a diffuse s). Each electronic state is the lowest found in ωB97X-D3(BJ), and the other methods start from it. Open shells are unrestricted, and so is a singlet where that was found to lower it. The main method is ωB97M-V, whose VV10 term is added after convergence, and B2GP-PLYP is a double hybrid. Each species has the spin that is lowest in ωB97M-V, unless all three other functionals put another lower. PBE0, and r²SCAN more so, tend to spread a hole or an extra electron too widely, which makes such ions too stable. An anion counts only if it holds its electron, in ωB97M-V and at its own structure, since the energy of one that doesn't depends on the basis.", "CCSD(T)": "On BHandHLYP's determinant of the same state, in x2c-QZVPPall with diffuse s to f functions (on H, x2c-TZVPPall with diffuse s and p). The empty orbitals are cut to the natural ones with fillings over about 10⁻⁴, and MP2 adds the rest. The valence is correlated, with the outer core of groups 1 to 12 and the filled d shell of groups 13 and 14. It isn't extrapolated to a complete basis.", "shared_terms": "Every method's value includes the same spin–orbit shift, from two-component X2C with Boettger's screening, in a split-valence basis, with 30% exact and 70% non-collinear Slater exchange, whose spin part is scaled where a transition metal's spin would otherwise change. In tests that scaling itself lowered a state by up to 0.14 eV (2% of an ionisation energy), and which states had it isn't recorded. The shift can also miss much of a degenerate level's lowering, which matters most in small radicals of heavy metals. Adiabatic values and thresholds are for 0 K, with the same unscaled zero-point energies. Vertical ones have none. An affinity is positive where the anion lies below the neutral.", "neutrals_whose_search_was_refined_in_PBE0-D3(BJ)_in_dft": ["SiH3(NEtMe)", "SiH2(NEtMe)", "SiH3", "NEtMe"]}, "checks_against_measurements": ["On 58 measured vertical ionisation energies of main-group molecules (all closed-shell, and mostly halides, hydrides and organics), ωB97M-V is off by a mean of 0.14 eV (1.3%), which passes the limit of 3% that was set beforehand, as do its trends. It had no case like this one, so this counts as unchecked.", "On 34 measured adiabatic ionisation energies of main-group molecules (mostly small hydrides, halides and alkyls, and none of Ga, In, Sn or Zn), ωB97M-V is off by a mean of 0.16 eV (1.6%), which passes the limit of 3% that was set beforehand, as do its trends. It had no case like this one, so this counts as unchecked.", "On 16 measured thresholds of dissociative ionisation (of halomethanes, three hydrides and three carbonyls), ωB97M-V is off by a mean of 0.25 eV (2.1%), which passes the limit of 3% that was set beforehand, as do its trends. It had no case like this one, so this counts as unchecked.", "Vertical affinities and the other thresholds have no check of their own."], "check_of_the_search": "120 of these molecules, of up to 25 atoms, were drawn at random and calculated again from other starts, with twice the search. Of 63 main-group ones, 59 kept their ionisation energies and adiabatic affinity within 0.05 eV (about 0.5% of an ionisation energy), and in 1 a value changed by over 0.2 eV or only one search found the ion. Of 57 with a transition metal, 54 kept their ionisation energies and adiabatic affinity within 0.05 eV (about 0.5% of an ionisation energy), and in none a value changed by over 0.2 eV or only one search found the ion.", "check_in_a_second_code": "Psi4 1.11 repeated ωB97M-V's single points for 56 small molecules drawn at random, from its own first guess and with no search for the electronic state. Of 99 adiabatic ionisation energies and affinities, 88 agree within 0.02 eV (about 0.2% of an ionisation energy, or 1% of an affinity), and 9 differ by over 0.1 eV. In 8 of those Psi4's total energies are the higher, as they would be if it stopped in a higher state. The median difference is 0.3 meV. ", "ionisation": {"vertical_ionisation_energy": {"eV": {"ωB97M-V": 8.41, "PBE0-D3(BJ)": 8.22, "r²SCAN-D4": 8.11, "B2GP-PLYP-D3(BJ)": 8.39, "CCSD(T)": 8.49}, "agreement": "They agree on its sign, and span 0.38 eV (5% of ωB97M-V's).", "of_which_eV": {"spin–orbit": 0.0}}, "adiabatic_ionisation_energy": {"eV": {"ωB97M-V": 7.96, "PBE0-D3(BJ)": 7.81, "r²SCAN-D4": 7.71, "B2GP-PLYP-D3(BJ)": 7.93, "CCSD(T)": 8.03}, "agreement": "They agree on its sign, and span 0.32 eV (4% of ωB97M-V's).", "of_which_eV": {"zero-point": -0.03, "spin–orbit": 0.0}}, "the_ion's_relaxation_from_the_neutral's_structure_in_ωB97M-V_eV": -0.42, "the_orbital_that_is_emptied_in_ωB97M-V": {"percent_on": {"N 2p": 68, "H 1s": 21, "C 2p": 8}, "rms_radius_Å": 1.6, "without_that_electron_it_is_a": "doublet"}}, "attachment": {"notes": ["At the neutral's structure, SiH3(NEtMe)⁻ isn't bound in these calculations, so no vertical affinity is given.", "No form of SiH3(NEtMe)⁻ was found that holds its electron and lies less than 1 eV above SiH3(NEtMe), in ωB97X-D3(BJ) and without zero-point energy."]}, "breaking": {"a_threshold_is": "The least energy that an electron has to bring, for two parts at rest in their lowest forms. An ion can appear later than that, since no barrier or rate of breaking is calculated, and attachment happens only at the molecule's resonances, which aren't calculated either. A negative threshold means that the step gives out energy. To break a bond into neutrals or an ion pair, an electron usually has to excite the molecule first, which can take several eV more than the energy given. Only the breaks that are listed were calculated, and another, such as one within a ligand or the loss of H2 or HX, may need less.", "breaks": [{"parts": [{"species": "SiH2(NEtMe)", "name": "(ethylmethylamido)dihydridosilicon", "spins": {"SiH2(NEtMe)": "doublet", "SiH2(NEtMe)⁺": "singlet", "SiH2(NEtMe)⁻": "singlet"}, "in_ωB97M-V_eV": {"adiabatic ionisation energy": 6.12, "adiabatic electron affinity": 1.18}}, {"species": "H", "name": "hydrogen atom", "spins": {"H": "doublet", "H⁺": "singlet", "H⁻": "singlet"}, "in_ωB97M-V_eV": {"adiabatic ionisation energy": 13.45, "adiabatic electron affinity": 0.76}}], "thresholds": [{"bond dissociation energy at 0 K": "SiH3(NEtMe) → SiH2(NEtMe) + H", "eV": {"ωB97M-V": 3.8, "PBE0-D3(BJ)": 3.56, "r²SCAN-D4": 3.56, "B2GP-PLYP-D3(BJ)": 3.69, "CCSD(T)": 3.79}, "agreement": "They agree on its sign, and span 0.24 eV (6% of ωB97M-V's).", "of_which_eV": {"zero-point": -0.26, "spin–orbit": 0.0}}, {"dissociative ionisation": "e⁻ + SiH3(NEtMe) → SiH2(NEtMe)⁺ + H + 2 e⁻", "eV": {"ωB97M-V": 9.92, "PBE0-D3(BJ)": 9.85, "r²SCAN-D4": 9.89, "B2GP-PLYP-D3(BJ)": 9.82, "CCSD(T)": 9.95}, "agreement": "They agree on its sign, and span 0.13 eV (1% of ωB97M-V's).", "of_which_eV": {"zero-point": -0.19, "spin–orbit": 0.0}, "dissociation_energy_of_SiH3(NEtMe)⁺_into_these_in_ωB97M-V_eV": 1.96}, {"dissociative ionisation": "e⁻ + SiH3(NEtMe) → SiH2(NEtMe) + H⁺ + 2 e⁻", "eV": {"ωB97M-V": 17.25, "PBE0-D3(BJ)": 17.2, "r²SCAN-D4": 17.17, "B2GP-PLYP-D3(BJ)": 17.27, "CCSD(T)": 17.39}, "agreement": "They agree on its sign, and span 0.22 eV (1% of ωB97M-V's).", "of_which_eV": {"zero-point": -0.26, "spin–orbit": 0.0}, "dissociation_energy_of_SiH3(NEtMe)⁺_into_these_in_ωB97M-V_eV": 9.29}, {"dissociative attachment": "e⁻ + SiH3(NEtMe) → SiH2(NEtMe)⁻ + H", "eV": {"ωB97M-V": 2.61, "PBE0-D3(BJ)": 2.55, "r²SCAN-D4": 2.59, "B2GP-PLYP-D3(BJ)": 2.7, "CCSD(T)": 2.65}, "agreement": "They agree on its sign, and span 0.15 eV (6% of ωB97M-V's).", "of_which_eV": {"zero-point": -0.33, "spin–orbit": 0.0}}, {"dissociative attachment": "e⁻ + SiH3(NEtMe) → SiH2(NEtMe) + H⁻", "eV": {"ωB97M-V": 3.03, "PBE0-D3(BJ)": 2.98, "r²SCAN-D4": 2.88, "B2GP-PLYP-D3(BJ)": 3.18, "CCSD(T)": 3.06}, "agreement": "They agree on its sign, and span 0.30 eV (10% of ωB97M-V's).", "of_which_eV": {"zero-point": -0.26, "spin–orbit": 0.0}}, {"ion pair": "e⁻ + SiH3(NEtMe) → SiH2(NEtMe)⁺ + H⁻ + e⁻", "eV": {"ωB97M-V": 9.15, "PBE0-D3(BJ)": 9.27, "r²SCAN-D4": 9.21, "B2GP-PLYP-D3(BJ)": 9.31, "CCSD(T)": 9.23}, "agreement": "They agree on its sign, and span 0.16 eV (2% of ωB97M-V's).", "of_which_eV": {"zero-point": -0.19, "spin–orbit": 0.0}}]}, {"parts": [{"species": "SiH3", "name": "silyl radical", "spins": {"SiH3": "doublet", "SiH3⁺": "singlet", "SiH3⁻": "singlet"}, "in_ωB97M-V_eV": {"adiabatic ionisation energy": 7.97, "adiabatic electron affinity": 1.45}}, {"species": "NEtMe", "name": "ethylmethylaminyl radical", "spins": {"NEtMe": "doublet", "NEtMe⁺": "singlet", "NEtMe⁻": "singlet"}, "in_ωB97M-V_eV": {"adiabatic ionisation energy, to NEtMe⁺ (rearranged)": 5.19, "adiabatic electron affinity": 0.57}, "notes": ["NEtMe⁺ has 1 stretched or broken C–H bond (1.97 Å) and 1 new N–H contact at a bonding distance (1.02 Å).", "In the search's def2-SVP, the lowest form with the neutral's bonds is a triplet 3.6 eV higher, which may not be a minimum."]}], "thresholds": [{"bond dissociation energy at 0 K": "SiH3(NEtMe) → SiH3 + NEtMe", "eV": {"ωB97M-V": 3.8, "PBE0-D3(BJ)": 3.57, "r²SCAN-D4": 3.41, "B2GP-PLYP-D3(BJ)": 3.76, "CCSD(T)": 3.81}, "agreement": "They agree on its sign, and span 0.40 eV (11% of ωB97M-V's).", "of_which_eV": {"zero-point": -0.24, "spin–orbit": 0.0}}, {"dissociative ionisation": "e⁻ + SiH3(NEtMe) → SiH3⁺ + NEtMe + 2 e⁻", "eV": {"ωB97M-V": 11.78, "PBE0-D3(BJ)": 11.79, "r²SCAN-D4": 11.75, "B2GP-PLYP-D3(BJ)": 11.78, "CCSD(T)": 11.9}, "agreement": "They agree on its sign, and span 0.15 eV (1% of ωB97M-V's).", "of_which_eV": {"zero-point": -0.21, "spin–orbit": 0.0}, "dissociation_energy_of_SiH3(NEtMe)⁺_into_these_in_ωB97M-V_eV": 3.82}, {"dissociative ionisation": "e⁻ + SiH3(NEtMe) → SiH3 + NEtMe⁺ (rearranged) + 2 e⁻", "eV": {"ωB97M-V": 8.99, "PBE0-D3(BJ)": 8.85, "r²SCAN-D4": 8.77, "B2GP-PLYP-D3(BJ)": 8.93, "CCSD(T)": 9.03}, "agreement": "They agree on its sign, and span 0.26 eV (3% of ωB97M-V's).", "of_which_eV": {"zero-point": -0.11, "spin–orbit": 0.0}, "dissociation_energy_of_SiH3(NEtMe)⁺_into_these_in_ωB97M-V_eV": 1.04}, {"dissociative attachment": "e⁻ + SiH3(NEtMe) → SiH3⁻ + NEtMe", "eV": {"ωB97M-V": 2.36, "PBE0-D3(BJ)": 2.25, "r²SCAN-D4": 2.14, "B2GP-PLYP-D3(BJ)": 2.52, "CCSD(T)": 2.43}, "agreement": "They agree on its sign, and span 0.38 eV (16% of ωB97M-V's).", "of_which_eV": {"zero-point": -0.29, "spin–orbit": 0.0}}, {"dissociative attachment": "e⁻ + SiH3(NEtMe) → SiH3 + NEtMe⁻", "eV": {"ωB97M-V": 3.24, "PBE0-D3(BJ)": 3.08, "r²SCAN-D4": 2.9, "B2GP-PLYP-D3(BJ)": 3.19, "CCSD(T)": 3.18}, "agreement": "They agree on its sign, and span 0.34 eV (10% of ωB97M-V's).", "of_which_eV": {"zero-point": -0.32, "spin–orbit": 0.0}}, {"ion pair": "e⁻ + SiH3(NEtMe) → SiH3⁻ + NEtMe⁺ (rearranged) + e⁻", "eV": {"ωB97M-V": 7.55, "PBE0-D3(BJ)": 7.53, "r²SCAN-D4": 7.5, "B2GP-PLYP-D3(BJ)": 7.69, "CCSD(T)": 7.65}, "agreement": "They agree on its sign, and span 0.19 eV (3% of ωB97M-V's).", "of_which_eV": {"zero-point": -0.16, "spin–orbit": 0.0}}]}], "notes": ["In ωB97M-V the lowest dissociative ionisation here is e⁻ + SiH3(NEtMe) → SiH3 + NEtMe⁺ (rearranged) + 2 e⁻, at 8.99 eV. It's the lowest in the other methods too.", "Of the thresholds given, the lowest whose ion keeps its own bonds is e⁻ + SiH3(NEtMe) → SiH2(NEtMe)⁺ + H + 2 e⁻, at 9.92 eV.", "In ωB97M-V the lowest dissociative attachment here is e⁻ + SiH3(NEtMe) → SiH3⁻ + NEtMe, at 2.36 eV. It's the lowest in the other methods too."]}, "structures": [{"species": "SiH3(NEtMe)", "spin": "singlet", "in_ωB97X-D3(BJ)": {"parts": [{"part": "Si", "count": 1, "Hirshfeld_charge_e": 0.33}, {"part": "H", "count": 3, "distances_Å": {"Si–H": 1.496}, "Hirshfeld_charge_e": -0.1}, {"part": "NEtMe", "count": 1, "distances_Å": {"Si–N": 1.716}, "Hirshfeld_charge_e": -0.08}], "angles_degrees": {"H–Si–H": [107, 111], "H–Si–N": [108, 115]}, "zero_point_energy_eV": 3.723, "atoms_Å": "Si 0.000 0.000 0.000; H 0.699 -1.293 -0.280; H -0.478 0.524 -1.307; H 0.999 0.917 0.610; C -0.945 -1.561 3.077; C -1.144 -0.156 2.506; N -1.343 -0.106 1.064; C -2.614 -0.626 0.593; H -1.820 -2.203 2.887; H -0.066 -2.047 2.623; H -0.790 -1.522 4.167; H -0.267 0.466 2.753; H -2.012 0.325 2.996; H -2.725 -1.718 0.733; H -3.449 -0.133 1.124; H -2.732 -0.415 -0.481"}}, {"species": "SiH3(NEtMe)⁺", "spin": "doublet", "⟨S²⟩_in_ωB97M-V": 0.75, "starts_relaxed": {"by the learned potential": 24, "by DFT": 3}, "in_ωB97X-D3(BJ)": {"parts": [{"part": "Si", "count": 1, "Hirshfeld_charge_e": 0.47, "Hirshfeld_spin": 0.04}, {"part": "H", "count": 3, "distances_Å": {"Si–H": 1.472}, "Hirshfeld_charge_e": -0.03, "Hirshfeld_spin": 0.0}, {"part": "NEtMe", "count": 1, "distances_Å": {"Si–N": 1.833}, "Hirshfeld_charge_e": 0.62, "Hirshfeld_spin": 0.92}], "angles_degrees": {"H–Si–H": [113, 115], "H–Si–N": [103, 105]}, "zero_point_energy_eV": 3.696, "atoms_Å": "Si 0.000 0.000 0.000; H 1.125 -0.467 0.826; H -0.156 -0.703 -1.289; H -0.132 1.465 -0.110; C -1.171 -2.811 1.610; C -1.428 -1.369 2.082; N -1.500 -0.486 0.934; C -2.800 -0.064 0.477; H -1.984 -3.166 0.961; H -0.216 -2.896 1.070; H -1.121 -3.461 2.495; H -0.592 -1.031 2.716; H -2.367 -1.300 2.651; H -3.465 -0.942 0.395; H -3.239 0.609 1.238; H -2.735 0.461 -0.485"}}], "run_times": ["ωB97X-D3(BJ) relaxations of a neutral species, with its vibrations, and its single points in four functionals and with spin–orbit coupling, and its ions at that structure, its Hartree–Fock orbitals and its dipole in small fields, in PySCF, 5 runs (1 to 16 atoms): 6 to 809 s each on 4 vCPUs (AMD EPYC, Intel Xeon).", "CCSD(T) in a quadruple-zeta basis, in PySCF, 12 runs (12 to 16 atoms): 51 to 1,355 s each on 8 vCPUs (AMD EPYC, Intel Xeon).", "search over the ions' shapes, conformers and spins, with the learned potential OrbMol-v2, 4 runs (4 to 16 atoms): 14 to 121 s each on 4 vCPUs (AMD EPYC).", "ωB97X-D3(BJ) relaxations of a cation, with its vibrations, and its single points in four functionals and with spin–orbit coupling, in PySCF, 5 runs (1 to 16 atoms): 4 to 543 s each on 4 vCPUs (AMD EPYC).", "ωB97X-D3(BJ) relaxations of an anion, in PySCF (16 atoms): 292 s on 4 vCPUs (Intel Xeon).", "ωB97X-D3(BJ) relaxations of an anion, with its vibrations, and its single points in four functionals and with spin–orbit coupling, in PySCF, 4 runs (1 to 15 atoms): 4 to 595 s each on 4 vCPUs (AMD EPYC).", "CCSD(T) in a quadruple-zeta basis, in PySCF, 6 runs (1 to 4 atoms): 4 to 25 s each on 4 vCPUs (AMD EPYC)."]}